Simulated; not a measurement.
{"formula": "Ag7MnF12", "space_group": "P-1", "property": "electric field gradients and quadrupole couplings", "method": {"name": "r²SCAN+U (U = 1.7 eV on Mn)", "program": "dft", "known_error": "In our tests on 74 crystals, none a known magnet or with a U, 83 quadrupole couplings lay typically 10% from the measured ones, but small ones can be far off, and in four salts with nearly degenerate d orbitals Fe's Mössbauer splittings were mostly 1.6 to 3 times too large."}, "notes": ["The gradients are for atoms at rest. Vzz is the tensor's principal value of largest size. A coupling is the size of eQVzz/h, for the isotope's tabulated quadrupole moment Q (Stone, IAEA, INDC(NDS)-0833, 2021). A site's number counts its element's sites in the structure's order.", "The gradients are those of the magnetic state, whose order, uneven filling of the orbitals or slight distortion can give a site a gradient or an asymmetry that the structure's symmetry forbids. Where it makes a site's atoms differ, the largest is given. An NQR line leaves out the hyperfine field of that order, which would split it.", "The remaining notes are on the crystal's structure and ground state.", "r²SCAN+U can choose the wrong magnetic order, or give one to a crystal that really has none."], "caution": "Some of these results are doubtful; see the notes after them.", "values": {"sites": {"Ag1": {"Vzz_1e21_V_per_m2": -9.25, "asymmetry": 0.29}, "Ag2": {"Vzz_1e21_V_per_m2": -2.61, "asymmetry": 0.41}, "Ag3": {"Vzz_1e21_V_per_m2": -4.3, "asymmetry": 0.88}, "Ag4": {"Vzz_1e21_V_per_m2": -5.89, "asymmetry": 0.83}, "Mn": {"Vzz_1e21_V_per_m2": 1.11, "asymmetry": 0.69, "Vzz_axis": "towards a neighbouring F", "isotope": "55Mn", "quadrupole_coupling_size_MHz": 8.88, "highest_NQR_line_MHz": 2.47}, "F1": {"Vzz_1e21_V_per_m2": 5.92, "asymmetry": 0.07}, "F2": {"Vzz_1e21_V_per_m2": 13.7, "asymmetry": 0.14}, "F3": {"Vzz_1e21_V_per_m2": 12.8, "asymmetry": 0.12}, "F4": {"Vzz_1e21_V_per_m2": 13.1, "asymmetry": 0.1}, "F5": {"Vzz_1e21_V_per_m2": 3.78, "asymmetry": 0.86}, "F6": {"Vzz_1e21_V_per_m2": 10.9, "asymmetry": 0.57}}}, "structure": {"cell": {"a": 5.823, "b": 7.128, "c": 8.359, "alpha": 111.8, "beta": 99.31, "gamma": 113.72}, "sites": [["Ag", "1a", 0, 0, 0], ["Ag", "2i", 0.2206, 0.5144, 0.3829], ["Ag", "2i", 0.373, 0.578, 0.8911], ["Ag", "2i", 0.546, 0.0366, 0.7711], ["Mn", "1b", 0, 0, 0.5], ["F", "2i", 0.2068, 0.8211, 0.8748], ["F", "2i", 0.0126, 0.2705, 0.5218], ["F", "2i", 0.1021, 0.1255, 0.7507], ["F", "2i", 0.3504, 1.1138, 0.5219], ["F", "2i", 0.5402, 0.681, 0.7043], ["F", "2i", 0.2754, 0.5492, 0.1205]], "relaxed_in": "r²SCAN+U (U = 1.7 eV on Mn)", "starting_structure": "a calculated one from the Alexandria database"}, "ground_state": {"method": "r²SCAN+U", "program": "dft", "energy_above_hull_meV_per_atom": 25, "magnetic_order": "ferromagnetic"}, "notes_on_the_results": {"notes": ["By Löwdin's projections, Mn's d orbitals hold 4.78 electrons, and dxy + dx²−y² − (dxz + dyz)/2 − dz² is −0.01, with z along the axis of Vzz. These counts move charge from anions to cations, so they compare only between sites with like neighbours, and to about 0.03 electron. A positive imbalance makes Vzz more positive, but uneven p orbitals, which aren't counted, often outweigh it.", "At Ag1, Ag2, Ag3, Ag4, F1, F2, F3, F4, F5 and F6, a coarser mesh of k-points may change the gradient by up to a quarter, or by 0.04 × 10²¹ V/m² where it is small.", "Where the asymmetry is near 1, Vzz's sign and axis say little.", "The remaining notes are on the crystal's structure and ground state.", "The crystal's relaxation moved far from the starting structure.", "Another structure of this formula, one from Alexandria in space group P-1 too but with its atoms arranged differently, lies 6 meV per atom below the crystal.", "The electrons with a U may settle in several states, and this is the lowest that a search found in this cell.", "The ground state's Fermi level lies about 0.2 eV below a gap of about 0.6 eV, with 1 hole between them for every 20 atoms.", "The crystal comes out as a metal with its U, which suits insulators: a U favours moments, and an order of charges or orbitals that would open a gap can be missed."]}, "run_times": {"this_property": ["r²SCAN+U single point with electric field gradients, 2 runs (20 atoms, spin-polarised): 2.9 min (336 k-points) and 6.1 min (720 k-points) on 16 vCPUs (AMD EPYC).", "r²SCAN+U single point (20 atoms, 336 k-points, spin-polarised): 3.3 min on 16 vCPUs (AMD EPYC).", "Together these used 3.3 vCPU-hours."]}}